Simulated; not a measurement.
{"formula": "P4ON6", "space_group": "Pnnm", "property": "effective masses", "method": {"name": "r²SCAN without spin–orbit coupling or phonons, as the bare bands' conductivity masses, averaged over each edge's carriers at 300 K", "program": "The DFT code and BoltzTraP2 26.3.1", "known_error": "In our tests against HSE06 with spin–orbit coupling, r²SCAN's mean masses were 8% off for the electrons of 12 semiconductors and 13% off for the holes of nine, which were mostly too light."}, "notes": ["A carrier's mass is the harmonic mean over directions.", "The distance to the next band is the least at one k-point, among the states within 0.1 eV of the edge.", "Coordinates of k are in the reciprocal axes of the conventional cell.", "The remaining notes are on the crystal's structure and ground state.", "The gap in r²SCAN is typically 20 to 30% too narrow, by our tests."], "values": {"electron_mass_mₑ": 0.67, "electron_masses_by_direction_mₑ": {"along c": 0.41, "along a": 0.8, "along b": 1.2}, "electron_density_of_states_mass_mₑ": 1.9, "effective_density_of_conduction_states_at_300_K_per_cm3": 6.7e+19, "conduction_bottom_at": "near k = (0.4, 0.33, 0)", "distance_to_the_next_conduction_band_eV": 0.0, "hole_mass_mₑ": 3.0, "hole_masses_by_direction_mₑ": {"along c": 1.3, "along a": 5.9, "along b": 15}, "hole_density_of_states_mass_mₑ": 9.3, "effective_density_of_valence_states_at_300_K_per_cm3": 7.2e+20, "valence_top_at": "zone-boundary point k = (0, 0, 0.5)", "distance_to_the_next_valence_band_eV": 0.0}, "structure": {"cell": {"a": 6.115, "b": 6.859, "c": 6.839}, "sites": [["P", "4e", 0, 0, 0.1859], ["P", "4g", 0.2057, 0.36, 0], ["O", "2c", 0, 0.5, 0], ["N", "4g", 0.1022, 0.137, 0], ["N", "8h", 0.1754, 0.8794, 0.2987]], "relaxed_in": "r²SCAN", "starting_structure": "a calculated one from the Materials Project"}, "ground_state": {"method": "r²SCAN", "program": "dft", "energy_above_hull_meV_per_atom": 0, "magnetic_order": "none"}, "notes_on_the_results": {"notes": ["Two bands meet at the valence top."]}, "run_times": {"this_property": ["r²SCAN single point with band energies, 6 runs (22 atoms, 36 k-points): from 5 s (bands at 45 k-points) to 45 s (bands at 258 k-points) on 16 vCPUs, summing to 2.7 min.", "r²SCAN single point with band energies (22 atoms, 36 k-points, bands at 2 k-points): 9 s on 4 vCPUs (Intel Xeon).", "BoltzTraP2, band interpolation and Boltzmann transport (22 atoms, 6 bands, 790 irreducible k-points): 19 s on 4 vCPUs (Intel Xeon).", "Together these used 45 vCPU-minutes."]}}